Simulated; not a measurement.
{"formula": "Pd", "space_group": "Fm-3m", "property": "sound speeds, the Debye temperature, and rough estimates of the thermal conductivity", "method": {"name": "Christoffel's equation for sound, starting from the crystal as relaxed in AM05", "program": "VASP 6.6.1", "run_in": "AM05", "by_quantity": ["Debye temperature, longitudinal speed of sound, transverse speed of sound: AM05, from the elastic constants"], "in_general": "The elastic constants, from strained cells in the ground state's own method, give the speeds and the Debye temperature. Cahill's model gives the conductivity of a glass, and Slack's formula a rough one for the crystal, with no scattering calculated and the anharmonicity guessed from Poisson's ratio. In our test on 51 measured crystals, with r²SCAN's elastic constants, Slack's was typically off by a factor of 2.6, either way. The ground state's own program gives the stresses. Our own scripts fit the elastic constants to them, and apply the published formulas."}, "structure": {"cell": {"a": 3.871}, "sites": [["Pd", "4a", 0, 0, 0]], "relaxed_in": "AM05", "starting_structure": "a measured one from the Crystallography Open Database"}, "values": {"longitudinal_sound_speed_of_a_polycrystal_in_km/s": 4.75, "shear_sound_speed_of_a_polycrystal_in_km/s": 2.09, "Debye_mean_of_the_sound_speeds_in_km/s": 2.34, "highest_sound_speed_in_any_direction_in_km/s": 5.0, "lowest_sound_speed_in_any_direction_in_km/s": 1.61, "acoustic_impedance_of_a_polycrystal_in_MRayl": 57.9, "Debye_temperature_from_the_elastic_constants_in_K": 286, "least_lattice_thermal_conductivity_at_300_K_by_Cahill's_model_in_W/(m_K)": 0.76, "lattice_thermal_conductivity_at_300_K_by_Slack's_formula_in_W/(m_K)": null}, "notes_on_the_results": {"notes": ["Sound, from the elastic constants by VASP's AM05: in a polycrystal 4.75 km/s lengthwise and 2.09 in shear, from a bulk modulus of 203 GPa, a shear modulus of 53.4 GPa and a density of 12.19 g/cm³. Its acoustic impedance is 57.9 MRayl.", "The three waves' speeds in km/s are 4.49, 2.49 and 2.49 along a. Over all directions they range from 1.61 to 5.00.", "Debye temperature: 286 K, from a mean speed of 2.34 km/s, which is over the single crystal's directions and weights the slowest waves most.", "Cahill's model gives 0.76 W/(m K) at 300 K for the conductivity that its lattice would have as a glass, which is roughly the least that it could have.", "In AM05 it is a metal, whose electrons carry and scatter heat, so Slack's estimate is left out."]}, "run_times": {"this_calculation": ["The learned potential PET-OMat, finite-difference Hessian to precondition DFT's relaxation, 2 runs (1 atom): 1 s each on 4 vCPUs (AMD EPYC).", "VASP, AM05 relaxation in a fixed cell for the elastic constants, 2 runs (1 atom, 30×30×30 k-mesh, 1 step): 53 to 78 s each on 16 vCPUs.", "Together these used 35 vCPU-minutes."]}}